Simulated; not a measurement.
{"formula": "NaMgScF6", "space_group": "P-31c", "property": "relaxed structure and formation energy", "method": {"name": "r²SCAN", "program": "dft", "known_error": "On oxides and halides in our tests, it missed measured formation enthalpies by 0.07 eV per atom and volumes by 1% on average. Its competing phases and elements may have used any of our builds. Put on one zero, their energies agreed within 0.13 meV per atom in nine of ten, but about one magnetic run in fifty ended in another state."}, "notes": ["A learned potential took the relaxation's first steps, and DFT finished it. No distortion of lower symmetry was looked for, except any that an order of spins or orbitals brings, so the crystal may be unstable against one.", "The hull is built from a list of measured and predicted phases of these elements, in the same method. Most of those were relaxed by a learned potential and then loosely by DFT, which in a few left the potential's cell as it was.", "In our tests the cohesive energies of 22 transition metals missed by 0.4 eV per atom on average, and a compound carries its elements' errors in proportion.", "The formation energy is relative to bcc Na, hcp Mg, hcp Sc (ferromagnetic in r²SCAN, unlike the real metal; the moments lower that metal by about 40 meV per Sc atom) and F₂ molecules.", "Our list of phases has no other structure of this formula, so none was compared.", "The gap of a halide in r²SCAN is typically 25 to 35% too narrow, by our tests."], "values": {"formation_energy_eV_per_atom": -3.818, "energy_above_hull_meV_per_atom": 37, "cohesive_energy_eV_per_atom": 5.16, "band_gap_eV": 7.66, "gap_is_direct": false, "least_direct_gap_eV": 7.67, "density_g_per_cm3": 2.92, "volume_Å3_per_atom": 13.02, "magnetic_order": "none", "dimensions_of_bonding": 3, "is_polar": false, "nearest_neighbours_Å": {"Mg–F": 1.99, "Sc–F": 2.02, "Na–F": 2.34}, "neighbours": {"Na": "6 F at 2.34 Å [NaF₆ octahedron]", "Mg": "6 F at 1.99 Å [MgF₆ octahedron, angles 81 to 95°]", "Sc": "6 F at 2.02 Å [ScF₆ octahedron, angles 79 to 95°]", "F": "1 Mg at 1.99 Å, 1 Sc at 2.02 Å and 1 Na at 2.34 Å"}, "shortest_distances_of_other_pairs_Å": {"Mg–Sc": 3.08, "Na–Mg": 3.89, "Na–Sc": 3.89}, "lowest_mixture_of_other_formulas": [{"formula": "NaScF4", "space_group": "P3_1", "share_of_atoms": 0.667, "formation_energy_eV_per_atom": -3.865}, {"formula": "MgF2", "space_group": "P4_2/mnm", "share_of_atoms": 0.333, "formation_energy_eV_per_atom": -3.835, "structure_is_from": "the Materials Project"}], "energy_above_that_mixture_meV_per_atom": 37}, "structure": {"cell": {"a": 5.333, "c": 9.516}, "sites": [["Na", "2b", 0, 0, 0], ["Mg", "2c", "1/3", "2/3", 0.25], ["Sc", "2d", "2/3", "1/3", 0.25], ["F", "12i", 0.0046, 0.364, 0.1393]], "relaxed_in": "r²SCAN", "before_relaxation": {"source": "a calculated one from the Alexandria database", "space_group": "P-31c", "cell": {"a": 5.412, "c": 9.732}, "sites": [["Na", "2b", 0, 0, 0], ["Mg", "2c", "1/3", "2/3", 0.25], ["Sc", "2d", "2/3", "1/3", 0.25], ["F", "12i", 0.0033, 0.3654, 0.1405]]}}, "notes_on_the_results": {"notes": ["Through its 6 F, Na shares corners with 6 Mg and 6 Sc. Through its 6 F, Mg shares edges with 3 Sc, and corners with 6 Na. Through its 6 F, Sc shares edges with 3 Mg, and corners with 6 Na.", "No moments survive from a start with parallel spins.", "The band gap is indirect, from a point near k = (0.17, 0.08, 0) to Γ. At their nearest, the two edges' k-points lie 0.30 Å⁻¹ apart. The least direct gap lies at Γ. Here k is in the reciprocal axes of the conventional cell."]}, "run_times": {"relaxation_and_ground_state": ["The learned potential PET-MAD, first guess at the structure, which DFT may not use (18 atoms): 13 s on 4 vCPUs (AMD EPYC).", "r²SCAN single point, 2 runs (18 atoms): 19 s (48 k-points, spin-polarised) and 21 s (196 k-points) on 4 vCPUs (Intel Xeon).", "r²SCAN relaxation (18 atoms, 48 k-points, 5 steps): 12 s on 4 vCPUs (Intel Xeon).", "r²SCAN single point with band energies (18 atoms, 48 k-points, bands at 52 k-points): 7 s on 16 vCPUs (Intel Xeon).", "r²SCAN single point with band energies (18 atoms, 48 k-points, bands at 16 k-points): 10 s on 4 vCPUs (Intel Xeon).", "Together these used 6.9 vCPU-minutes."]}}